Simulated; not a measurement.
{"step": "H2* → 2 H*", "covered_by": "Zn*, 16 in the cell, or 15.5 a nm²", "face": "Ir(111)", "about": "Part of a network of reactions for the thermal atomic layer deposition of Ir on itself. The slab was cut from the crystal at rev-vdW-DF2's lattice (a = 3.859 Å), and is 11.1 Å thick, with its lowest 67% of atoms held. In rev-vdW-DF2's tests of this slab with Cl, CO and an adatom, a finer k-mesh than the energies' moved an energy of adsorption by up to 0.02 eV (1.0%), a wider cell (where the site was the same) by 0.05 eV (2.3%), and more held layers by 0.06 eV (2.9%), where the percentages are of those energies' mean size.", "method": "Plane-wave PAW DFT in our DFT code. rev-vdW-DF2 made the structures and vibrations, from starts that learned potentials proposed, and r²SCAN+rVV10, optB88-vdW and RPBE are single points on those structures. optB88-vdW is close kin to rev-vdW-DF2, so their agreement shows little. RPBE has no dispersion, so it binds large fragments too weakly, to the slab and to each other. A star marks what is adsorbed. Energies are electronic, with no zero-point energy unless they say so. PET-MAD ran with D3 dispersion. The slab is Ir96, with its lowest 64 atoms held, in a cell of 1.03 nm² by 30 Å, with a dipole correction. Its k-mesh is 2×2 shifted for structures and 3×3 shifted for energies, which are extrapolated from a Gaussian smearing of 0.2 eV. Each energy had a search for lower electronic states. rev-vdW-DF2's also tested for a magnet, and the other methods have spin only where it found one. In a bond or a structure the slab's atoms are marked (s) and the layer's (l), and z is from the slab's highest atom under the layer alone. Atoms count as bonded within 1.22 times the sum of their covalent radii plus 0.1 Å, and hollows of different stacking aren't told apart. Wavenumbers are with the slab held still, so by the reduced mass the stretch of a bond to one of its atoms is too low, by up to about half where that atom is much the lighter. The layer is held still too, so the stretch of a heavy atom's bond to one of its light atoms can be several times too low. The layer serves as the surface. Its atoms stay near their places in the lowest arrangement found in which all touch the slab, and none of the slab's moves by over about 1.8 Å. Each energy is taken against that layer alone. Whatever the equation names is added to the whole layer. Whether such a layer would form, or last at a process's temperature, isn't tested here. Each reactant and product is at its lowest found, in a cell of its own with the whole layer. But H2* was sought by landing the free molecule, so a lower form may lie behind a barrier. A path may pass through such a form, and the values still count from the given one.", "the_layer_alone_in_rev-vdW-DF2": {"copies_by_their_bonds": {"Zn to 3 Ir": 16}, "contacts_of_bonding_length_between_copies": {"Zn–Zn": 48}}, "search": "The learned potential PET-MAD began 18 scans and 40 guesses with the bonds half made, and refined the lowest. DFT tried 3 of its lowest paths, and a lower one may exist. Moves between sites are taken to be faster than the step.", "known_errors": ["Against 15 barriers of small molecules on Ru, Rh, Ir and NiAl, derived from measurements (three are those of functionals that match molecular beams, one of them RPBE), the mean absolute error was 0.41 eV (46% of the mean size) in rev-vdW-DF2, 0.50 (55%) in r²SCAN+rVV10, 0.35 (39%) in optB88-vdW and 0.16 (18%) in RPBE. On average rev-vdW-DF2 put the 7 from the gas 0.56 eV (77%) too low, the 5 splittings on the surface 0.29 eV (31%) too low and the 3 recombinations 0.28 eV (22%) too high. In rev-vdW-DF2, 29 differences between them of over 0.2 eV (0.87 on average) were 58% off, and 86% had the right sign. So rev-vdW-DF2 missed our pass mark (0.2 eV and 25%, with differences under 50% off and 85% right in sign). RPBE met it. Trends between faces are barely tested. No measured case had a halogen, a precursor or a large ligand, or was on Mo or a silicide.", "That check is of clean faces. Among spectators only two values were checked, water's binding among O on Ru and CO's barrier to burning among O on Rh (with 0.44 of a layer, against the measured 0.5), and the mean absolute error was 0.18 eV (20% of the mean size) in rev-vdW-DF2, 0.33 (37%) in r²SCAN+rVV10, 0.18 (21%) in optB88-vdW and 0.27 (30%) in RPBE. These are too few for a pass.", "A lower arrangement may exist. A fragment that is no step's reactant has seldom had such a start.", "Of 161 random states and tops on covered faces, a search twice as long from another seed found one lower by over 0.1 eV for 29 (18%), by 1.12 eV at most, and only a higher one for 25. It found one for 1 of the 2 that had none.", "In 14 random cases with no spin in the narrower cells, VASP's r²SCAN+rVV10 gave the saddles' heights over their two ends within 0.008 eV of this program's on average (1.0% of their mean size), and 0.04 eV at worst."], "outcome": "On the lowest proposed path DFT couldn't converge this step's saddle, so the barrier is only an estimate, which may be too high or too low. The top is no stationary point: DFT relaxed it with its reacting coordinates held where PET-MAD's path was highest, and with springs on any other bond within the adsorbate that was about to part. ", "top_above_the_reactants_eV": {"clean": {"rev-vdW-DF2": 0.06, "r²SCAN+rVV10": 0.0, "optB88-vdW": 0.07, "RPBE": 0.16}}, "top_above_the_free_molecule_eV": {"clean": {"rev-vdW-DF2": 0.01, "r²SCAN+rVV10": -0.06, "optB88-vdW": 0.01, "RPBE": 0.18}}, "top_above_the_products_eV": {"clean": {"rev-vdW-DF2": 1.01, "r²SCAN+rVV10": 1.19, "optB88-vdW": 0.95, "RPBE": 0.93}}, "reaction_energy_eV": {"covered": {"rev-vdW-DF2": 0.85, "r²SCAN+rVV10": 0.59, "optB88-vdW": 0.93, "RPBE": 1.08, "range": "0.49 eV, 57% of their mean size (0.34 eV without RPBE)", "signs": "agree"}, "clean": {"rev-vdW-DF2": -0.96, "r²SCAN+rVV10": -1.18, "optB88-vdW": -0.88, "RPBE": -0.77}}, "in_rev-vdW-DF2": {"apart": {"H2*": "no bond to the slab", "H*": "H to 3 Zn"}, "at_the_top": {"bonds_to_the_slab_Å": {"H1–Zn(l)": [1.71], "H2–Zn(l)": [1.92]}, "bader_charge_e": -0.3, "bader_charges_e": {"H1": -0.14, "H2": -0.16}, "work_function_eV": {"the_layer_alone": 4.69, "with_it": 4.65}, "wavenumbers_cm-1": "1358i 270 293 571 880 1250", "structure_Å": "H1 0.00 0.00 3.59; H2 -0.06 1.09 3.40; Zn(l) -0.03 -1.00 2.20; Zn(l) -1.44 1.64 2.18"}}, "notes": ["On the clean face, the saddle's mode hardly changes the reacting H–H distance, so it's mainly another motion, such as a turn, a slide or an approach to the slab.", "The two faces' tops are bound in unlike ways, so their difference includes a change of path."], "doubts": ["Some of these results are doubtful; see the notes after them."], "notes_on_the_results": {"doubts": ["The clean face's top has a second imaginary mode, of 129i cm⁻¹, so a lower structure may lie near."]}, "run_times": ["a search for a fragment's layers with the learned potential PET-MAD (118 atoms): 1,803 s on 16 vCPUs (AMD EPYC).", "anneals by molecular dynamics, and relaxations with a learned potential, and not DFT (112 atoms): 116 s on one shared H100.", "relaxations with a learned potential, and not DFT (112 atoms): 1 s on one shared H100.", "rev-vdW-DF2 relaxation of a slab in our DFT code, 2 runs (112 atoms): 71 to 82 s each on 16 vCPUs (AMD EPYC).", "rev-vdW-DF2 single point on a slab in our DFT code, with a search for lower electronic states, 4 runs (112 to 114 atoms): 49 to 1,064 s each on 16 vCPUs (AMD EPYC, Intel Xeon).", "a search for a fragment's poses with the learned potential PET-MAD (114 atoms): 167 s on 16 vCPUs (AMD EPYC).", "a search for a step's saddles with the learned potential PET-MAD (114 atoms): 1,508 s on 16 vCPUs (AMD EPYC).", "rev-vdW-DF2 search for a saddle and its ends in our DFT code, with the learned potential PET-MAD choosing the steps (114 atoms): 13,419 s on 16 vCPUs (Intel Xeon).", "r²SCAN+rVV10 single point on a slab in our DFT code, with a search for lower electronic states, 2 runs (112 to 114 atoms): 345 to 585 s each on 16 vCPUs (AMD EPYC, Intel Xeon).", "optB88-vdW single point on a slab in our DFT code, with a search for lower electronic states, 2 runs (112 to 114 atoms): 143 to 199 s each on 16 vCPUs (Intel Xeon).", "RPBE single point on a slab in our DFT code, with a search for lower electronic states, 2 runs (112 to 114 atoms): 77 to 103 s each on 16 vCPUs (AMD EPYC).", "rev-vdW-DF2 force constants of an adsorbate by finite differences in our DFT code (114 atoms): 427 s on 16 vCPUs (AMD EPYC)."]}